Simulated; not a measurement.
{"formula": "Dy2O3", "space_group": "Ia-3", "property": "relaxed structure and ground state", "method": {"name": "revPBE", "program": "our DFT code", "in_general": "The crystal is relaxed with density functional theory in our DFT code, a plane-wave PAW code, using revPBE, a GGA functional, with spin. DFT starts from a learned potential's guess (PET-MAD or PET-OMat) where that lies near the starting structure, and from the starting structure too where the guess goes far. A few collinear magnetic orders are tried wherever a moment survives, and the relaxation keeps the starting symmetry unless such an order lowers it. All this is at 0 K, for perfectly ordered crystals, without zero-point energy, spin–orbit coupling, a Hubbard U or long-range dispersion forces.", "caveats": ["Holding 4f in the core can leave false steps in formation energy against La and Lu, which keep it in the valence. We haven't measured them in revPBE. A frozen 4f shell overstates the lanthanides' contraction. In our r²SCAN tests against measured cells, insulators' volumes were typically 2% too large with Pr or Nd and 1 to 2% too small with Dy to Tm, against 0.5% too large with Y, La or Lu.", "Our PAW files hold the 4f electrons of Dy in the core, as those of a trivalent ion, so its 4f moments and levels are left out unless a method treats that shell by name."]}, "notes": ["Dy is calculated as trivalent, with its 4f electrons held in the core, so their moment and levels are left out. Its PAW file is pslibrary's, regenerated by Quantum ESPRESSO 7.5's atomic code with an added f projector that was set by agreement with VASP.", "Holding 4f in the core can leave false steps in formation energy against La and Lu, which keep it in the valence. We haven't measured them in revPBE. A frozen 4f shell overstates the lanthanides' contraction. In our r²SCAN tests against measured cells, insulators' volumes were typically 2% too large with Pr or Nd and 1 to 2% too small with Dy to Tm, against 0.5% too large with Y, La or Lu."], "structure": {"cell": {"a": 10.738}, "sites": [["Dy", "8a", 0, 0, 0], ["Dy", "24d", 0.2827, 0, 0.25], ["O", "48e", 0.0986, 0.141, 0.6296]], "relaxed_in": "revPBE", "starting_structure": "a calculated one from the Materials Project", "before_relaxation": {"space_group": "Ia-3", "cell": {"a": 10.665}, "sites": [["Dy", "8a", 0, 0, 0], ["Dy", "24d", 0.2821, 0, 0.25], ["O", "48e", 0.0989, 0.1411, 0.6293]]}}, "values": {"volume_Å3_per_atom": 15.48, "density_g_per_cm3": 8.0, "formation_energy_eV_per_atom": -3.415, "band_gap_eV": 3.99, "least_direct_gap_eV": 4.01, "magnetic_order_without_4f_moments": "none"}, "notes_on_the_results": {"notes": ["Relaxed Dy₂O₃: space group Ia-3, 40 atoms in the primitive cell, 15.48 Å³ per atom, 8.00 g/cm³", "Neighbours: Dy1 has 6 O at 2.31 Å [DyO₆ octahedron, angles 80 to 100°]. Dy2 has 6 O (2 at 2.28, 2 at 2.29 and 2 at 2.36 Å). O has 4 Dy at 2.28 to 2.36 Å. The shortest Dy–Dy distance is 3.56 Å.", "Formation energy: −3.415 eV per atom, from hcp Dy (space group P6_3/mmc) and O₂ molecules.", "Magnetism: no moments survive from a start with parallel spins. Dy's 4f moment is left out, since its 4f electrons are held in the core.", "Band gap (revPBE): 3.99 eV, indirect, from a point near k = (0.4, 0, 0) to Γ. At their nearest, the two edges' k-points lie 0.23 Å⁻¹ apart. The least direct gap is 4.01 eV, at Γ. Here k is in the reciprocal axes of the conventional cell."]}, "run_times": {"this_calculation": ["The learned potential PET-OMat, first guess at the structure, which DFT may not use (40 atoms): 10 s on 4 vCPUs (Intel Xeon).", "Our DFT code, revPBE single point, 2 runs (40 atoms): 15 s (4×4×4 k-mesh) and 24 s (3×3×3 k-mesh, spin-polarised) on 4 vCPUs (AMD EPYC).", "Our DFT code, revPBE relaxation (40 atoms, 3×3×3 k-mesh, 6 steps): 20 s on 16 vCPUs (AMD EPYC).", "Our DFT code, revPBE single point with band energies, 2 runs (40 atoms, 3×3×3 k-mesh): 7 s (bands at 12 k-points) and 10 s (bands at 26 k-points) on 16 vCPUs (AMD EPYC).", "Together these used 13 vCPU-minutes."]}}